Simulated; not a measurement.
{"formula": "TlCeZnTe3", "space_group": "Cmcm", "property": "magnetic ground state among collinear orders", "method": {"name": "r²SCAN+rVV10", "program": "dft", "known_error": "On compounds of Ce, Yb and the actinides in our tests, it told rightly whether a magnet has a net moment or is an antiferromagnet in 29 of 41, and gave moments to 30 of 43 that have no magnetic order. Its competing phases and elements may have used any of our builds. Put on one zero, their energies agreed within 0.13 meV per atom in nine of ten, but about one magnetic run in fifty ended in another state."}, "notes": ["The moments are spins alone, and a site's is that within a sphere whose radius is about 0.4 of its atom's shortest bond.", "The values with spin–orbit coupling rest on a further run, with no atom moved and the spins started along c. All the others leave it out. A small change in Ce's spin doesn't show that the coupling matters little.", "r²SCAN leaves the 4f electron of trivalent Ce at the Fermi level, which can make an insulator a metal. A partly filled 4f shell has several states in r²SCAN, and a calculation can end in one that is up to 0.1 eV per atom above the lowest.", "The moment on Ce is the spin alone, without the orbital moment, which opposes the spin and is usually larger."], "caution": "Some of these results are doubtful; see the notes after them.", "values": {"magnetic_order": "antiferromagnetic", "kind_of_order_is_decided_in_this_method": true, "net_moment_μB_per_formula_unit": 0.0, "site_moments_μB": {"Ce": [1.05, -1.05]}, "with_spin_orbit": {"sizes_of_spin_moments_μB": {"Ce": 1.04}}, "without_it_on_the_same_k_points": {"sizes_of_spin_moments_μB": {"Ce": 1.05}}, "list_of_orders": [{"order": "the ground state's order (spins opposed in all of the Ce–Ce pairs at 4.44 Å and all at 5.96 Å)", "energy_meV_per_magnetic_atom": -2.1}, {"order": "spins opposed in all of the Ce–Ce pairs at 4.44 Å and half at 5.96 Å", "energy_meV_per_magnetic_atom": -1.7}, {"order": "spins opposed in all of the Ce–Ce pairs at 4.44 Å and none at 5.96 Å", "energy_meV_per_magnetic_atom": -1.5}, {"order": "spins opposed in none of the Ce–Ce pairs at 4.44 Å and all at 5.96 Å", "energy_meV_per_magnetic_atom": -0.8}, {"order": "parallel spins", "energy_meV_per_magnetic_atom": 0}]}, "structure": {"cell": {"a": 4.439, "b": 15.084, "c": 11.913}, "sites": [["Tl", "4c", 0, 0.2462, 0.25], ["Ce", "4a", 0, 0, 0], ["Zn", "4c", 0, 0.5364, 0.25], ["Te", "4c", 0, 0.9276, 0.25], ["Te", "8f", 0, 0.3601, 0.5703]], "relaxed_in": "r²SCAN+rVV10", "starting_structure": "a calculated one from the Open Quantum Materials Database"}, "ground_state": {"method": "r²SCAN+rVV10", "program": "dft", "energy_above_hull_meV_per_atom": 25}, "notes_on_the_results": {"notes": ["By their coarse meshes of k-points, the list's energies can be several meV off.", "Spins are opposed in all of the Ce–Ce pairs at 4.44 Å and in all at 5.96 Å. The spins form alternating (112) layers, 3.5 Å apart.", "This is the lowest state found from 11 collinear starts. The list's distances and energies, per Ce, are from rougher runs with fewer k-points, on the structure relaxed from parallel spins. With the full k-points, and relaxed only where that promised a gain, this state lies 1.7 meV per Ce below parallel spins. Relaxing this order promised next to no gain, so its structure is the one to which the parallel start relaxed. The list leaves out further states, from −0.5 up.", "Beside the open 4f shell of trivalent Ce, the gap in r²SCAN+rVV10 usually opens at the 4f levels, and one of this size was typically a third of HSE06's in our tests."]}}